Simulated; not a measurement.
{"formula": "YAu2ZnAl", "space_group": "I-4m2", "property": "optical response and colour of a metal", "method": {"name": "r²SCAN", "program": "dft", "known_error": "In our tests on 21 metals, its reflectance near 633 nm missed the measured one by 4 percentage points in the median, but by 19 to 28 in copper, TiN and AuAl₂, and in an earlier test by 38 in VN."}, "notes": ["The spectrum is that of independent particles, without local fields or spin–orbit coupling. The free electrons' damping isn't calculated, but taken as 0.1 eV. The transitions between bands are smeared by 0.1 eV, and their lifetimes, which would smooth peaks and dips, are left out.", "A reflectance is a flat surface's at normal incidence, and the colour is that of its mirror reflection in daylight. They and ε are means over polarisations. The film is free-standing and has that mean ε, and the sunlight is AM1.5G. The sphere is far smaller than the wavelength, and a value for a range is a mean over photon energy. The dip is the lowest clear local minimum from 390 to 750 nm, and its place is only rough.", "r²SCAN puts the filled d bands of Au too high, so any transitions from them begin too low, in a true metal by some tenths of an eV.", "The lowest plasmon is taken as the first energy at which ε₁ rises through zero with an ε₂ under 2, or under 5 if that zero is sharp. The strongest peak of energy loss can lie far higher. Over 8 eV ε₁ often grazes zero, so the plasmon can be many eV wide, and another zero could have counted. Its energy hasn't been tested against measurement."], "values": {"unscreened_plasma_energy_of_free_electrons_eV": 6.46, "least_unscreened_plasma_energy_over_polarisations_eV": 5.43, "polarisation_of_plasmon_and_onset": "across c", "lowest_plasmon_eV": 12.29, "interband_onset_eV": null, "reflectance_percent": {"450 nm": 50, "550 nm": 50, "633 nm": 69, "650 nm": 74}, "permittivity_at_633_nm": {"ε1": -9.0, "ε2": 6.8}, "dip_in_reflectance": {"wavelength_nm": 480, "reflectance_percent": 46}, "interband_ε2": {"0.5 eV": 77, "0.75 eV": 36, "1 eV": 18, "1.25 eV": 15, "1.5 eV": 16, "2 eV": 6.3, "3 eV": 10, "5 eV": 7.2}, "plasmonic_quality_−ε1/ε2_at_633_nm": 1.3, "colour_CIELAB": {"L*": 78, "a*": 10, "b*": 3, "C*": 11}, "sunlight_absorbed_by_an_opaque_piece_percent": 31, "daylight_through_a_10_nm_film_percent": 43, "width_of_hyperbolic_range_eV": 0.0, "absorption_of_a_small_sphere_in_water_um2_per_um3": {"400 to 700 nm": 24, "700 to 1350 nm": 4.2}, "mean_interband_ε2_from_800_to_2500_nm": 27}, "structure": {"cell": {"a": 3.973, "c": 12.303}, "sites": [["Y", "2a", 0, 0, 0], ["Au", "4e", 0, 0, 0.3883], ["Zn", "2c", 0, 0.5, 0.25], ["Al", "2d", 0, 0.5, 0.75]], "relaxed_in": "r²SCAN", "starting_structure": "a calculated one from the Alexandria database"}, "ground_state": {"method": "r²SCAN", "program": "dft", "energy_above_hull_meV_per_atom": 29, "magnetic_order": "none"}, "notes_on_the_results": {"notes": ["The free electrons' plasma energy is 6.46 eV (6.9 across c and 5.4 along c). The plasmon is given for light polarised across c, where the crystal conducts best. That polarisation's ε₁ first rises through zero at 4.25 eV, but with an ε₂ of 5.8 that is too damped to count as a plasmon. The lowest zero that is sharp, or has little loss, is the plasmon at 12.29 eV.", "Up to 8 eV, the mean ε₂ of the transitions between bands has a local peak of 12 at 2.7 eV. For light polarised across c, the ε₂ of the transitions between bands is already over 1 at 0.3 eV, the lowest energy that is looked at, so no onset is given. A clear window, in which it stays under 1 just above the plasmon, is looked for only where the plasmon lies under 5 eV.", "At 633 nm, by axis, ε is −11 + 6.8i across c and −4.9 + 6.8i along c. Depending on the polarisation, it reflects 75% across c and 56% along c, a contrast of 19 points.", "The absorption of a small sphere of it in water has no strong, clear peak between 0.5 and 5 eV, but rises to 67 μm² per μm³ by 5 eV. The sphere's plasmon needs ε₁ near −3.5 and a small ε₂.", "From 2.10 eV to 3.42 eV, ε₁ is negative for one polarisation and positive for another, and that is the widest of several such stretches. But to count as hyperbolic it has to be larger in size than ε₂ in both, and no such range is 0.05 eV wide. Within that stretch it comes nearest at 2.28 eV, where ε is −4.7 + 8.2i across c and 2.6 + 11i along c."]}, "run_times": {"this_property": ["r²SCAN single point with independent-particle optics (5 atoms, 800 k-points, 400-point k-mesh for the optics, 68 bands, k·p interpolation between the k-points): 47 s on 4 vCPUs (AMD EPYC)."]}}